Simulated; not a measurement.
{"formula": "Cs7O2Br3", "space_group": "I4/mmm", "property": "relaxed structure and formation energy", "method": {"name": "r²SCAN+rVV10", "program": "dft"}, "notes": ["A learned potential took the relaxation's first steps, and DFT finished it. No distortion of lower symmetry was looked for, except any that an order of spins or orbitals brings, so the crystal may be unstable against one.", "The hull is built from a list of measured and predicted phases of these elements, in the same method. Most of those were relaxed by a learned potential and then loosely by DFT, which in a few left the potential's cell as it was.", "A label such as Cs1 counts that element's sites, in the structure's order.", "The formation energy is relative to bcc Cs, O₂ molecules and solid Br₂.", "Our list of phases has no other structure of this formula, so none was compared."], "caution": "Some of these results are doubtful; see the notes after them.", "structure": {"cell": {"a": 5.691, "c": 29.108}, "sites": [["Cs", "2a", 0, 0, 0], ["Cs", "4e", 0, 0, 0.1938], ["Cs", "8g", 0, 0.5, 0.0935], ["O", "4e", 0, 0, 0.1013], ["Br", "2b", 0, 0, 0.5], ["Br", "4e", 0, 0, 0.3228]], "relaxed_in": "r²SCAN+rVV10", "before_relaxation": {"source": "a calculated one from the Alexandria database", "space_group": "I4/mmm", "cell": {"a": 5.891, "c": 29.889}, "sites": [["Cs", "2a", 0, 0, 0], ["Cs", "4e", 0, 0, 0.1924], ["Cs", "8g", 0, 0.5, 0.096], ["O", "4e", 0, 0, 0.1008], ["Br", "2b", 0, 0, 0.5], ["Br", "4e", 0, 0, 0.3218]]}}, "values": {"formation_energy_eV_per_atom": -1.6, "energy_above_hull_meV_per_atom": 57, "cohesive_energy_eV_per_atom": 2.9, "band_gap_eV": 0.94, "gap_is_direct": true, "least_direct_gap_eV": 0.94, "density_g_per_cm3": 4.23, "volume_Å3_per_atom": 39.28, "magnetic_order": "none", "dimensions_of_bonding": 3, "is_polar": false, "nearest_neighbours_Å": {"Cs–O": 2.69, "Cs–Br": 3.74}, "neighbours": {"Cs1": "2 O at 2.95 Å (180° apart), 8 Cs at 3.94 Å and 4 Br at 4.02 Å [CsO₂Br₄ octahedron]", "Cs2": "1 O at 2.69 Å and 5 Br (1 at 3.76 and 4 at 4.05 Å) [CsOBr₅ octahedron, uneven bonds, angles 83 to 97°]", "Cs3": "2 O at 2.85 Å (171° apart), 4 Br (2 at 3.74 and 2 at 3.94 Å) and 8 Cs (2 at 3.94, 4 at 4.02 and 2 at 4.08 Å) [CsO₂Br₄ octahedron, angles 84 to 99°]", "O": "6 Cs (1 at 2.69, 4 at 2.85 and 1 at 2.95 Å)", "Br1": "12 Cs (8 at 3.94 and 4 at 4.02 Å)", "Br2": "9 Cs (4 at 3.74, 1 at 3.76 and 4 at 4.05 Å)"}, "lowest_mixture_of_other_formulas": [{"formula": "Cs3OBr", "space_group": "P6_3/mmc", "share_of_atoms": 0.833, "formation_energy_eV_per_atom": -1.576, "structure_is_from": "the Materials Project"}, {"formula": "CsBr", "space_group": "Pm-3m", "share_of_atoms": 0.167, "formation_energy_eV_per_atom": -2.06, "structure_is_from": "the Materials Project"}], "energy_above_that_mixture_meV_per_atom": 57}, "notes_on_the_results": {"notes": ["The relaxed crystal is itself among the listed phases, one from Alexandria.", "No moments survive from a start with parallel spins.", "The band gap is direct, at Γ.", "At its size, the gap in r²SCAN+rVV10 is typically 20 to 40% too narrow, by our tests, and can be under half the real one."], "on_the_method": {"known_error": "On compounds with a large volume per atom in our tests, it missed measured formation enthalpies by 0.06 eV per atom and volumes by 1.7% on average. Its competing phases and elements may have used any of our builds. Put on one zero, their energies agreed within 0.13 meV per atom in nine of ten, but about one magnetic run in fifty ended in another state."}}, "run_times": {"relaxation_and_ground_state": ["The learned potential PET-MAD, first guess at the structure, which DFT may not use (12 atoms): 15 s on 4 vCPUs (Intel Xeon).", "r²SCAN+rVV10 single point (12 atoms, 25 k-points, spin-polarised): 17 s on 4 vCPUs (Intel Xeon).", "r²SCAN+rVV10 relaxation, 2 runs (12 atoms): 7 s (100 k-points, 2 steps) and 15 s (49 k-points, 7 steps) on 16 vCPUs (Intel Xeon).", "r²SCAN+rVV10 single point with band energies (12 atoms, 64 k-points, bands at 46 k-points): 12 s on 16 vCPUs (Intel Xeon).", "r²SCAN+rVV10 single point with band energies (12 atoms, 64 k-points, bands at 6 k-points): 14 s on 4 vCPUs (Intel Xeon).", "Together these used 12 vCPU-minutes."]}}